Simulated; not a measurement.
{"material": "amorphous HfO₂ on GaP", "family": "amorphous insulators on silicon, germanium and other cubic channels", "design": {"channel": "GaP", "host": "Hf", "guest": null, "share": 0.5, "nitrogen": 0}, "what": "one periodic stack of amorphous HfO₂ and GaP(001), with two interfaces", "formula": "Ga48Hf38O88P40", "method": "A stack is periodic, with two abrupt interfaces on GaP(001), and has no native oxide, interlayer, hydrogen or fixed charge. Both of the channel's faces end in Ga. The insulator has just enough extra anions to take the electrons of the faces' cut bonds. The insulator was melted and quenched between the faces by the learned potential PET-MAD, with every mass set to 25 u, under restraints that keep the channel whole, its back bonds free of anions, the anions apart and the film unpolarised. Then r²SCAN relaxed it for up to about eight steps at one k-point, with the channel's inner planes held, and lined up the two sides by the potentials at their atoms. The insulator's edges are medians over 6 cells of the glass alone, which PET-MAD quenched and r²SCAN relaxed. They are from PBE0 with 1/ε∞ of exact exchange, in one snapshot of PET-MAD's zero-point and 300 K vibrations. The channel's edges are HSE06's at r²SCAN's lattice, with the valence edge raised as spin–orbit coupling raises r²SCAN's. The code is our DFT code, but for the channel's lattice and spin–orbit shift and the glass's ε∞, which are VASP's.", "check_against_measurements": {"summary": "This method failed its check, against internal photoemission from one group on 12 channels and photoemission from seven groups on silicon. Between channels, a change in the insulator's conduction edge over the channel's valence edge was 0.68 eV off (root mean square), where 0.5 was allowed and predicting no change gives 0.70. A change of insulator was 0.69 eV off for electrons, against 0.64, and 0.87 for holes, against 0.92. Without silica, both were about twice as far off as predicting no change. Against internal photoemission, the conduction edges of insulators other than silica lay 0.5 eV too low on silicon, on average, and 0.5 eV too high on germanium. Barriers for holes were 0.7 eV too high on average, and Al₂O₃'s and HfO₂'s on silicon 0.9 to 2.3 eV too high. Nine of the alloy channels weren't compared, SiGe among them. The channel's gap, which the barrier for electrons subtracts, is unchecked, as are the density, the permittivity and the bonds.", "properties": {}}, "caveats": ["The potential feels no long-range field, and it sets where the ions near the interface end up, and so the interface's dipole. Melting eight pairs again in r²SCAN moved their mean barriers by up to 0.7 eV, and the standard errors leave that out.", "A stack has a gap if r²SCAN gives it over 0.3 eV at its one k-point. The others are averaged in, and the mean is unsound if they are the majority.", "By our own rule, a cell is partly crystallised if its cations' strongest Bragg peak is over half a perfect crystal's. Glassy ones have 0.15 to 0.4 of it, and some lie between.", "The hybrid's gaps of these glasses can miss those of real films by about 2 eV either way. Silica's is 9.9 eV against a measured 8.9 (Afanas'ev and Stesmans, 2000)."], "this_stack": {"electron_barrier_ev": 1.6, "hole_barrier_ev": 2.393, "r2scan_gap_at_one_k_point_ev": 2.417}, "mean_of_all_stacks": {"electron_barrier_ev": 1.672, "hole_barrier_ev": 2.322, "percent_with_a_gap": 100.0}, "partly_crystallised": false, "strongest_bragg_peak_of_the_cations": 0.404, "mean_atom_of_the_channel_faces": {"bonds_to_insulator_anions": 2.062, "bonds_to_insulator_cations": 0.0, "bonds_along_the_face": 0.0, "share_with_under_four_bonds": 0.0}, "largest_force_left_ev_angstrom": 0.072, "quench_ps": 13.8, "structure_from_learned_potential": {"lattice_angstrom": [[10.9, 0.0, 0.0], [0.0, 10.9, 0.0], [0.0, 0.0, 29.133]], "sites_fractional": [["Ga", 0.0309, 0.9987, 0.4661], ["Ga", 0.2415, 0.2318, 0.4657], ["Ga", 0.0128, 0.4927, 0.4703], ["Ga", 0.243, 0.706, 0.4766], ["Ga", 0.477, 0.0009, 0.4732], ["Ga", 0.7982, 0.2562, 0.4639], ["Ga", 0.5389, 0.5057, 0.4624], ["Ga", 0.7441, 0.7509, 0.4732], ["P", 0.1343, 0.3751, 0.4207], ["P", 0.3743, 0.121, 0.4188], ["P", 0.1426, 0.8573, 0.4237], ["P", 0.3842, 0.6163, 0.4239], ["P", 0.6456, 0.3632, 0.4199], ["P", 0.8892, 0.1083, 0.4178], ["P", 0.6155, 0.8761, 0.4269], ["P", 0.8786, 0.6278, 0.4261], ["Ga", 0.0048, 0.2497, 0.3737], ["Ga", 0.2486, 0.9947, 0.3736], ["Ga", 0.0006, 0.7492, 0.3764], ["Ga", 0.255, 0.5007, 0.3742], ["Ga", 0.5026, 0.2498, 0.3743], ["Ga", 0.745, 0.9951, 0.3755], ["Ga", 0.4994, 0.7514, 0.376], ["Ga", 0.7579, 0.5054, 0.3749], ["P", 0.125, 0.125, 0.3274], ["P", 0.375, 0.375, 0.3274], ["P", 0.125, 0.625, 0.3274], ["P", 0.375, 0.875, 0.3274], ["P", 0.625, 0.125, 0.3274], ["P", 0.875, 0.375, 0.3274], ["P", 0.625, 0.625, 0.3274], ["P", 0.875, 0.875, 0.3274], ["Ga", 0.0, 0.0, 0.2806], ["Ga", 0.25, 0.25, 0.2806], ["Ga", 0.0, 0.5, 0.2806], ["Ga", 0.25, 0.75, 0.2806], ["Ga", 0.5, 0.0, 0.2806], ["Ga", 0.75, 0.25, 0.2806], ["Ga", 0.5, 0.5, 0.2806], ["Ga", 0.75, 0.75, 0.2806], ["P", 0.125, 0.375, 0.2338], ["P", 0.375, 0.125, 0.2338], ["P", 0.125, 0.875, 0.2338], ["P", 0.375, 0.625, 0.2338], ["P", 0.625, 0.375, 0.2338], ["P", 0.875, 0.125, 0.2338], ["P", 0.625, 0.875, 0.2338], ["P", 0.875, 0.625, 0.2338], ["Ga", 0.0, 0.25, 0.1871], ["Ga", 0.25, 0.0, 0.1871], ["Ga", 0.0, 0.75, 0.1871], ["Ga", 0.25, 0.5, 0.1871], ["Ga", 0.5, 0.25, 0.1871], ["Ga", 0.75, 0.0, 0.1871], ["Ga", 0.5, 0.75, 0.1871], ["Ga", 0.75, 0.5, 0.1871], ["P", 0.125, 0.125, 0.1403], ["P", 0.375, 0.375, 0.1403], ["P", 0.125, 0.625, 0.1403], ["P", 0.375, 0.875, 0.1403], ["P", 0.625, 0.125, 0.1403], ["P", 0.875, 0.375, 0.1403], ["P", 0.625, 0.625, 0.1403], ["P", 0.875, 0.875, 0.1403], ["Ga", 0.0016, 0.0008, 0.0944], ["Ga", 0.2568, 0.244, 0.0917], ["Ga", 0.0002, 0.4976, 0.0929], ["Ga", 0.253, 0.7494, 0.0919], ["Ga", 0.4993, 0.9989, 0.0914], ["Ga", 0.7521, 0.2503, 0.0932], ["Ga", 0.4945, 0.5052, 0.093], ["Ga", 0.7467, 0.7521, 0.0947], ["P", 0.137, 0.3817, 0.0468], ["P", 0.3688, 0.1035, 0.0405], ["P", 0.1204, 0.871, 0.0476], ["P", 0.3805, 0.6353, 0.0403], ["P", 0.6202, 0.3756, 0.0498], ["P", 0.8845, 0.1272, 0.0456], ["P", 0.6275, 0.8729, 0.0435], ["P", 0.8637, 0.6218, 0.0502], ["Ga", 0.0457, 0.2241, 0.0052], ["Ga", 0.2259, 0.962, 0.9864], ["Ga", 0.9826, 0.7499, 0.0064], ["Ga", 0.2575, 0.5057, 0.9942], ["Ga", 0.4844, 0.2591, 0.0072], ["Ga", 0.7785, 0.98, 0.0031], ["Ga", 0.5293, 0.7348, 0.9906], ["Ga", 0.7291, 0.5109, 0.0027], ["O", 0.4895, 0.2612, 0.8597], ["O", 0.9046, 0.3703, 0.491], ["O", 0.2649, 0.2724, 0.8907], ["O", 0.2738, 0.5333, 0.9287], ["Hf", 0.4932, 0.2443, 0.5508], ["Hf", 0.101, 0.1737, 0.9032], ["O", 0.3011, 0.5777, 0.7759], ["O", 0.7844, 0.7292, 0.8812], ["Hf", 0.3984, 0.8103, 0.5796], ["O", 0.6412, 0.1606, 0.5897], ["O", 0.1095, 0.1411, 0.4909], ["Hf", 0.7929, 0.0701, 0.7079], ["O", 0.6577, 0.1821, 0.6742], ["Hf", 0.6375, 0.3837, 0.8378], ["O", 0.8028, 0.7572, 0.5995], ["O", 0.9129, 0.9226, 0.8226], ["Hf", 0.1703, 0.56, 0.5715], ["Hf", 0.0496, 0.0774, 0.6519], ["Hf", 0.9846, 0.2602, 0.5463], ["Hf", 0.3378, 0.1436, 0.8426], ["O", 0.7188, 0.2128, 0.8527], ["O", 0.8775, 0.8582, 0.973], ["O", 0.9224, 0.4541, 0.7971], ["O", 0.5384, 0.2483, 0.946], ["O", 0.4485, 0.0684, 0.7033], ["O", 0.3142, 0.8287, 0.7293], ["O", 0.472, 0.858, 0.6476], ["O", 0.0399, 0.3027, 0.9494], ["Hf", 0.9286, 0.4244, 0.9147], ["Hf", 0.5274, 0.0418, 0.6427], ["O", 0.5758, 0.6246, 0.7331], ["O", 0.3087, 0.4464, 0.593], ["O", 0.9285, 0.2018, 0.6821], ["O", 0.2303, 0.0202, 0.8854], ["O", 0.3669, 0.9326, 0.5156], ["O", 0.3098, 0.6901, 0.5351], ["O", 0.6902, 0.9548, 0.665], ["Hf", 0.9394, 0.8425, 0.7565], ["O", 0.772, 0.9338, 0.756], ["O", 0.0318, 0.7084, 0.8042], ["O", 0.0618, 0.8932, 0.6263], ["O", 0.5403, 0.6744, 0.5948], ["O", 0.0151, 0.5679, 0.8843], ["O", 0.9025, 0.4908, 0.6919], ["Hf", 0.9505, 0.8521, 0.5715], ["O", 0.271, 0.839, 0.9425], ["Hf", 0.7692, 0.0557, 0.8098], ["Hf", 0.0512, 0.3781, 0.6839], ["Hf", 0.8506, 0.9016, 0.9034], ["O", 0.5818, 0.9208, 0.5782], ["O", 0.0878, 0.6491, 0.974], ["O", 0.5654, 0.3782, 0.5971], ["O", 0.5128, 0.415, 0.5164], ["O", 0.8856, 0.295, 0.5997], ["Hf", 0.5896, 0.2863, 0.7291], ["O", 0.289, 0.951, 0.6002], ["O", 0.3716, 0.374, 0.9832], ["O", 0.0253, 0.817, 0.8967], ["O", 0.322, 0.2002, 0.5235], ["Hf", 0.7475, 0.5454, 0.7305], ["O", 0.8228, 0.1646, 0.5176], ["O", 0.1934, 0.0144, 0.6891], ["O", 0.1177, 0.342, 0.753], ["O", 0.3285, 0.2056, 0.7754], ["Hf", 0.0947, 0.9358, 0.8467], ["O", 0.0893, 0.1297, 0.5829], ["O", 0.8964, 0.1547, 0.7747], ["Hf", 0.148, 0.6817, 0.9119], ["Hf", 0.2058, 0.8277, 0.6659], ["Hf", 0.3815, 0.8695, 0.8833], ["Hf", 0.615, 0.6564, 0.8911], ["O", 0.1384, 0.1021, 0.9705], ["O", 0.8099, 0.869, 0.5142], ["O", 0.7806, 0.4655, 0.8755], ["O", 0.4249, 0.333, 0.7011], ["O", 0.3654, 0.9787, 0.8103], ["O", 0.7551, 0.6651, 0.6744], ["O", 0.4105, 0.1831, 0.6111], ["Hf", 0.3041, 0.3885, 0.7517], ["O", 0.4842, 0.7349, 0.8447], ["O", 0.1195, 0.6024, 0.4986], ["O", 0.7673, 0.5007, 0.5945], ["O", 0.1581, 0.2428, 0.6545], ["O", 0.1253, 0.9179, 0.7779], ["O", 0.6365, 0.6151, 0.9645], ["Hf", 0.4029, 0.3739, 0.9151], ["O", 0.6434, 0.6175, 0.4986], ["O", 0.2303, 0.4459, 0.691], ["O", 0.2317, 0.7814, 0.8505], ["O", 0.6595, 0.1348, 0.7602], ["Hf", 0.7225, 0.0253, 0.5482], ["O", 0.4755, 0.4196, 0.788], ["Hf", 0.6518, 0.7867, 0.6389], ["O", 0.0754, 0.9257, 0.5245], ["Hf", 0.3155, 0.016, 0.7438], ["O", 0.0949, 0.4021, 0.5433], ["O", 0.5244, 0.4896, 0.8851], ["O", 0.4616, 0.0358, 0.8899], ["Hf", 0.6088, 0.5351, 0.562], ["O", 0.2667, 0.7094, 0.6199], ["O", 0.9721, 0.0432, 0.8928], ["Hf", 0.0001, 0.2816, 0.801], ["Hf", 0.7212, 0.3119, 0.627], ["O", 0.9792, 0.2936, 0.869], ["O", 0.0917, 0.7442, 0.7135], ["O", 0.8279, 0.4179, 0.9688], ["Hf", 0.6177, 0.1233, 0.9018], ["O", 0.6758, 0.4066, 0.6854], ["O", 0.5113, 0.7852, 0.9286], ["O", 0.701, 0.9727, 0.8655], ["O", 0.7003, 0.3827, 0.7713], ["Hf", 0.2213, 0.0413, 0.5464], ["Hf", 0.196, 0.7353, 0.7733], ["Hf", 0.8933, 0.5965, 0.629], ["O", 0.1301, 0.1493, 0.8286], ["Hf", 0.4918, 0.6085, 0.7897], ["O", 0.6598, 0.5808, 0.8207], ["Hf", 0.3178, 0.3298, 0.6423], ["Hf", 0.8817, 0.6069, 0.829], ["O", 0.8617, 0.0076, 0.5913], ["O", 0.7345, 0.036, 0.9459], ["O", 0.8329, 0.6853, 0.7654], ["O", 0.9457, 0.9658, 0.7002], ["O", 0.57, 0.1132, 0.5079], ["O", 0.0593, 0.4948, 0.6288], ["O", 0.0136, 0.6753, 0.5809]]}, "structure_after_r2scan": {"lattice_angstrom": [[10.9, 0.0, 0.0], [0.0, 10.9, 0.0], [0.0, 0.0, 29.133]], "sites_fractional": [["Ga", 0.0252, 0.0056, 0.4649], ["Ga", 0.2343, 0.2384, 0.4638], ["Ga", 0.0083, 0.4911, 0.4763], ["Ga", 0.2372, 0.7119, 0.4727], ["Ga", 0.4651, 0.0054, 0.473], ["Ga", 0.7833, 0.2548, 0.4623], ["Ga", 0.5291, 0.5077, 0.4607], ["Ga", 0.7339, 0.751, 0.473], ["P", 0.1265, 0.3815, 0.4211], ["P", 0.3681, 0.125, 0.4179], ["P", 0.1375, 0.8628, 0.4228], ["P", 0.3783, 0.6184, 0.4216], ["P", 0.6376, 0.3658, 0.4187], ["P", 0.8825, 0.1105, 0.4174], ["P", 0.6083, 0.8791, 0.427], ["P", 0.8748, 0.6288, 0.428], ["Ga", 0.0032, 0.2503, 0.374], ["Ga", 0.2474, 0.9947, 0.373], ["Ga", 0.9973, 0.7477, 0.3768], ["Ga", 0.2517, 0.4993, 0.3734], ["Ga", 0.5005, 0.2494, 0.3735], ["Ga", 0.7423, 0.9934, 0.3752], ["Ga", 0.4983, 0.7512, 0.3753], ["Ga", 0.7576, 0.5062, 0.3755], ["P", 0.125, 0.125, 0.3274], ["P", 0.375, 0.375, 0.3274], ["P", 0.125, 0.625, 0.3274], ["P", 0.375, 0.875, 0.3274], ["P", 0.625, 0.125, 0.3274], ["P", 0.875, 0.375, 0.3274], ["P", 0.625, 0.625, 0.3274], ["P", 0.875, 0.875, 0.3274], ["Ga", 0.0, 0.0, 0.2806], ["Ga", 0.25, 0.25, 0.2806], ["Ga", 0.0, 0.5, 0.2806], ["Ga", 0.25, 0.75, 0.2806], ["Ga", 0.5, 0.0, 0.2806], ["Ga", 0.75, 0.25, 0.2806], ["Ga", 0.5, 0.5, 0.2806], ["Ga", 0.75, 0.75, 0.2806], ["P", 0.125, 0.375, 0.2338], ["P", 0.375, 0.125, 0.2338], ["P", 0.125, 0.875, 0.2338], ["P", 0.375, 0.625, 0.2338], ["P", 0.625, 0.375, 0.2338], ["P", 0.875, 0.125, 0.2338], ["P", 0.625, 0.875, 0.2338], ["P", 0.875, 0.625, 0.2338], ["Ga", 0.0, 0.25, 0.1871], ["Ga", 0.25, 0.0, 0.1871], ["Ga", 0.0, 0.75, 0.1871], ["Ga", 0.25, 0.5, 0.1871], ["Ga", 0.5, 0.25, 0.1871], ["Ga", 0.75, 0.0, 0.1871], ["Ga", 0.5, 0.75, 0.1871], ["Ga", 0.75, 0.5, 0.1871], ["P", 0.125, 0.125, 0.1403], ["P", 0.375, 0.375, 0.1403], ["P", 0.125, 0.625, 0.1403], ["P", 0.375, 0.875, 0.1403], ["P", 0.625, 0.125, 0.1403], ["P", 0.875, 0.375, 0.1403], ["P", 0.625, 0.625, 0.1403], ["P", 0.875, 0.875, 0.1403], ["Ga", 0.9974, 0.0046, 0.0943], ["Ga", 0.2519, 0.2503, 0.0922], ["Ga", 0.9964, 0.502, 0.0929], ["Ga", 0.2484, 0.7537, 0.0919], ["Ga", 0.4973, 0.0004, 0.0919], ["Ga", 0.7502, 0.2517, 0.0935], ["Ga", 0.4911, 0.5077, 0.0931], ["Ga", 0.7456, 0.7535, 0.0944], ["P", 0.1305, 0.3853, 0.0465], ["P", 0.369, 0.1165, 0.0428], ["P", 0.1188, 0.8804, 0.0481], ["P", 0.3746, 0.6371, 0.0411], ["P", 0.6189, 0.3788, 0.0509], ["P", 0.8797, 0.1319, 0.0451], ["P", 0.6229, 0.8738, 0.0442], ["P", 0.8639, 0.6269, 0.0485], ["Ga", 0.0349, 0.2356, 0.0026], ["Ga", 0.2326, 0.9931, 0.9939], ["Ga", 0.9825, 0.7615, 0.0055], ["Ga", 0.2511, 0.5077, 0.9946], ["Ga", 0.4834, 0.2691, 0.0064], ["Ga", 0.7698, 0.9856, 0.0035], ["Ga", 0.5233, 0.735, 0.992], ["Ga", 0.7265, 0.5114, 0.0031], ["O", 0.4735, 0.2674, 0.8577], ["O", 0.8872, 0.3696, 0.4878], ["O", 0.2619, 0.2576, 0.899], ["O", 0.2567, 0.5251, 0.9282], ["Hf", 0.4821, 0.2514, 0.5505], ["Hf", 0.087, 0.1739, 0.9018], ["O", 0.2865, 0.5897, 0.7752], ["O", 0.7679, 0.7331, 0.8802], ["Hf", 0.3838, 0.8161, 0.5733], ["O", 0.6205, 0.1563, 0.591], ["O", 0.1021, 0.1484, 0.4893], ["Hf", 0.7418, 0.0607, 0.7046], ["O", 0.6039, 0.1806, 0.6746], ["Hf", 0.6196, 0.3886, 0.8361], ["O", 0.7925, 0.7843, 0.6073], ["O", 0.9014, 0.9262, 0.8203], ["Hf", 0.1539, 0.5811, 0.569], ["Hf", 0.0038, 0.0864, 0.6489], ["Hf", 0.9619, 0.2706, 0.545], ["Hf", 0.3232, 0.1498, 0.8406], ["O", 0.7009, 0.2194, 0.8514], ["O", 0.8688, 0.8643, 0.9736], ["O", 0.8981, 0.4617, 0.8059], ["O", 0.5314, 0.2537, 0.9448], ["O", 0.4021, 0.0634, 0.698], ["O", 0.2894, 0.8431, 0.7234], ["O", 0.4339, 0.8504, 0.6446], ["O", 0.0304, 0.311, 0.946], ["Hf", 0.8941, 0.4115, 0.9122], ["Hf", 0.4819, 0.0432, 0.6393], ["O", 0.5523, 0.6364, 0.737], ["O", 0.2808, 0.4535, 0.5923], ["O", 0.8482, 0.1891, 0.6711], ["O", 0.2084, 0.0206, 0.8788], ["O", 0.3497, 0.9418, 0.5152], ["O", 0.3091, 0.6906, 0.5301], ["O", 0.6423, 0.9527, 0.6643], ["Hf", 0.9196, 0.8545, 0.7541], ["O", 0.7494, 0.9383, 0.7578], ["O", 0.024, 0.719, 0.8049], ["O", 0.0499, 0.9125, 0.6221], ["O", 0.5202, 0.6781, 0.5899], ["O", 0.9879, 0.5543, 0.8853], ["O", 0.8808, 0.5101, 0.6914], ["Hf", 0.9356, 0.8626, 0.5698], ["O", 0.2984, 0.8863, 0.9526], ["Hf", 0.762, 0.0678, 0.8087], ["Hf", 0.043, 0.4232, 0.6852], ["Hf", 0.8344, 0.9038, 0.9043], ["O", 0.5604, 0.9191, 0.5763], ["O", 0.0911, 0.6621, 0.974], ["O", 0.5647, 0.3788, 0.5953], ["O", 0.5, 0.4157, 0.5142], ["O", 0.8648, 0.3142, 0.5968], ["Hf", 0.5633, 0.2959, 0.7293], ["O", 0.2861, 0.9709, 0.6012], ["O", 0.3735, 0.3857, 0.9838], ["O", 0.9991, 0.7986, 0.8968], ["O", 0.3107, 0.2095, 0.5221], ["Hf", 0.7196, 0.5555, 0.7299], ["O", 0.8057, 0.1672, 0.5174], ["O", 0.1515, 0.0322, 0.6881], ["O", 0.0988, 0.3749, 0.754], ["O", 0.3107, 0.2159, 0.7719], ["Hf", 0.0797, 0.9094, 0.8494], ["O", 0.0767, 0.1492, 0.5828], ["O", 0.8929, 0.1657, 0.7762], ["Hf", 0.1244, 0.658, 0.9088], ["Hf", 0.2062, 0.8576, 0.658], ["Hf", 0.3716, 0.8734, 0.8905], ["Hf", 0.6041, 0.6499, 0.8922], ["O", 0.1256, 0.1111, 0.971], ["O", 0.7922, 0.8713, 0.5163], ["O", 0.733, 0.4707, 0.8847], ["O", 0.3982, 0.3377, 0.6979], ["O", 0.3461, 0.9914, 0.8056], ["O", 0.7128, 0.6588, 0.6707], ["O", 0.3845, 0.1983, 0.6088], ["Hf", 0.2883, 0.4011, 0.7503], ["O", 0.4758, 0.7415, 0.8474], ["O", 0.1113, 0.6185, 0.4969], ["O", 0.7591, 0.5295, 0.5861], ["O", 0.1118, 0.268, 0.6579], ["O", 0.1141, 0.9195, 0.778], ["O", 0.6263, 0.6097, 0.9654], ["Hf", 0.391, 0.3745, 0.9147], ["O", 0.6311, 0.619, 0.4964], ["O", 0.2196, 0.4722, 0.6894], ["O", 0.221, 0.775, 0.8645], ["O", 0.6429, 0.1442, 0.7598], ["Hf", 0.7054, 0.0291, 0.5488], ["O", 0.4592, 0.4224, 0.7843], ["Hf", 0.6207, 0.7865, 0.636], ["O", 0.0631, 0.9394, 0.5243], ["Hf", 0.2759, 0.0303, 0.7439], ["O", 0.0651, 0.4222, 0.5383], ["O", 0.4903, 0.4999, 0.8766], ["O", 0.4497, 0.0403, 0.8866], ["Hf", 0.595, 0.536, 0.5599], ["O", 0.2353, 0.7262, 0.6111], ["O", 0.9678, 0.0307, 0.8923], ["Hf", 0.9882, 0.296, 0.803], ["Hf", 0.7086, 0.2952, 0.6318], ["O", 0.941, 0.2743, 0.87], ["O", 0.0693, 0.7522, 0.7071], ["O", 0.8251, 0.4077, 0.973], ["Hf", 0.6045, 0.1261, 0.9003], ["O", 0.6573, 0.4058, 0.6853], ["O", 0.5078, 0.7827, 0.9305], ["O", 0.695, 0.9824, 0.8646], ["O", 0.6829, 0.3904, 0.7699], ["Hf", 0.2053, 0.0589, 0.5463], ["Hf", 0.1745, 0.739, 0.7609], ["Hf", 0.8708, 0.6143, 0.627], ["O", 0.1318, 0.1987, 0.83], ["Hf", 0.4731, 0.6155, 0.7947], ["O", 0.6524, 0.5852, 0.8191], ["Hf", 0.2848, 0.3355, 0.6409], ["Hf", 0.8657, 0.6255, 0.8284], ["O", 0.8495, 0.0241, 0.5918], ["O", 0.7199, 0.0381, 0.9461], ["O", 0.8231, 0.6917, 0.7626], ["O", 0.9098, 0.9701, 0.6974], ["O", 0.5576, 0.1159, 0.5084], ["O", 0.0436, 0.5228, 0.6274], ["O", 0.9883, 0.6875, 0.5749]]}, "definitions": "The barrier for holes is the channel's valence edge less the insulator's, and that for electrons is the insulator's conduction edge less the channel's. By our own rule, the glass's valence edge passes over one filled level for every 20 anions, which in oxides usually puts it 0.2 to 0.7 eV under the highest, and with nitrogen can put it further. Its conduction edge passes over up to as many empty levels that are spread over fewer than ten atoms.", "run_times": ["r²SCAN and HSE06 on the channel's crystal in our DFT code (8 atoms): 15 s on 16 vCPUs (AMD EPYC).", "melt, quench and vibrations of the glass with PET-MAD, 6 runs (99 atoms): 858 to 1,550 s each on 4 vCPUs (AMD EPYC, Intel Xeon).", "r²SCAN relaxation of the glass in our DFT code, 6 runs (99 atoms): 121 to 575 s each on 16 vCPUs (AMD EPYC, Intel Xeon).", "levels of the glass in our DFT code, once with HSE06 and twice with dielectric-dependent PBE0, 6 runs (99 atoms): 457 to 883 s each on 16 vCPUs (AMD EPYC, Intel Xeon).", "melt and quench of the insulator on the channel with PET-MAD, 10 runs (214 atoms): 559 to 2,230 s each on 16 vCPUs (AMD EPYC, Intel Xeon).", "r²SCAN relaxation of the stack in our DFT code, 10 runs (214 atoms): 321 to 572 s each on 16 vCPUs (AMD EPYC, Intel Xeon)."]}